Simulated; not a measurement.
{"formula": "BaMg2PtGa", "space_group": "I4mm", "property": "relaxed structure and formation energy", "method": {"name": "r²SCAN", "program": "our DFT code", "known_error": "On alloys and other crystals with few anions or none in our tests, it missed measured formation enthalpies by 0.05 eV per atom and volumes by 1.5% on average. Its competing phases and elements may have used any of our builds. Put on one zero, their energies agreed within 0.13 meV per atom in nine of ten, but about one magnetic run in fifty ended in another state."}, "notes": ["A learned potential took the relaxation's first steps, and DFT finished it. No distortion of lower symmetry was looked for, except any that an order of spins or orbitals brings, so the crystal may be unstable against one.", "The values with spin–orbit coupling rest on a further run, with no atom moved. All the others leave it out. In our tests on six compounds, our DFT code and VASP differed by 0.01 eV per atom on average in the coupling's effect on the formation energy.", "The hull is built from a list of measured and predicted phases of these elements, in the same method. Most of those were relaxed by a learned potential and then loosely by DFT, which in a few left the potential's cell as it was.", "In our tests the cohesive energies of 22 transition metals missed by 0.4 eV per atom on average, and a compound carries its elements' errors in proportion.", "The states at the Fermi level are averaged over about 0.1 eV.", "The formation energy is relative to bcc Ba, hcp Mg, fcc Pt and α-Ga.", "Our list of phases has no other structure of this formula, so none was compared."], "structure": {"cell": {"a": 4.564, "c": 11.682}, "sites": [["Ba", "2a", 0, 0, 0], ["Mg", "4b", 0, 0.5, 0.2431], ["Pt", "2a", 0, 0, 0.6111], ["Ga", "2a", 0, 0, 0.3923]], "relaxed_in": "r²SCAN", "before_relaxation": {"source": "a calculated one from the Open Quantum Materials Database", "space_group": "I4mm", "cell": {"a": 4.559, "c": 11.923}, "sites": [["Ba", "2a", 0, 0, 0], ["Mg", "4b", 0, 0.5, 0.2412], ["Pt", "2a", 0, 0, 0.6107], ["Ga", "2a", 0, 0, 0.392]]}}, "values": {"formation_energy_eV_per_atom": -0.571, "energy_above_hull_meV_per_atom": 76, "cohesive_energy_eV_per_atom": 3.37, "band_gap_eV": 0.0, "states_at_fermi_level_per_eV_per_atom": 0.78, "unenhanced_sommerfeld_coefficient_mJ_per_K2_per_mol_of_atoms": 1.83, "density_g_per_cm3": 6.15, "volume_Å3_per_atom": 24.33, "magnetic_order": "none", "formation_energy_with_spin_orbit_eV_per_atom": -0.554, "band_gap_with_spin_orbit_eV": 0.0, "states_at_fermi_level_with_spin_orbit_per_eV_per_atom": 0.69, "dimensions_of_bonding": 3, "is_polar": true, "nearest_neighbours_Å": {"Pt–Ga": 2.56, "Mg–Pt": 2.75, "Ba–Ga": 3.46}, "neighbours": {"Ba": "4 Ga at 3.46 Å, 4 Pt at 3.48 Å and 8 Mg (4 at 3.64 and 4 at 3.77 Å)", "Mg": "2 Pt at 2.75 Å, 2 Ga at 2.87 Å, 4 Mg at 3.23 Å and 4 Ba (2 at 3.64 and 2 at 3.77 Å) [distorted cuboctahedron]", "Pt": "1 Ga at 2.56 Å, 4 Mg at 2.75 Å and 4 Ba at 3.48 Å", "Ga": "1 Pt at 2.56 Å, 4 Mg at 2.87 Å and 4 Ba at 3.46 Å"}, "lowest_mixture_of_other_formulas": [{"formula": "Mg3Pt", "space_group": "P6_3cm", "share_of_atoms": 0.4, "formation_energy_eV_per_atom": -0.62, "structure_is_from": "the Materials Project"}, {"formula": "BaGa2", "space_group": "P6/mmm", "share_of_atoms": 0.3, "formation_energy_eV_per_atom": -0.577, "structure_is_from": "the Materials Project"}, {"formula": "BaMgPt", "space_group": "P4/nmm", "share_of_atoms": 0.3, "formation_energy_eV_per_atom": -0.753, "structure_is_from": "OQMD"}], "energy_above_that_mixture_meV_per_atom": 76}, "notes_on_the_results": {"notes": ["No moments survive from a start with parallel spins. The first, coarse run had moments, which died in the relaxation."]}, "run_times": {"relaxation_and_ground_state": ["The learned potential PET-MAD, first guess at the structure, which DFT may not use (5 atoms): 16 s on 4 vCPUs (AMD EPYC).", "Our DFT code, r²SCAN single point, 4 runs (5 atoms): from 7 s (256 k-points, light settings) to 14 s (864 k-points) on 4 vCPUs (AMD EPYC), summing to 41 s.", "Our DFT code, r²SCAN relaxation (5 atoms, 400 k-points, spin-polarised, 6 steps): 13 s on 16 vCPUs (AMD EPYC).", "Our DFT code, r²SCAN single point with band energies (5 atoms, 400 k-points, bands at 153 k-points): 24 s on 4 vCPUs (AMD EPYC).", "Our DFT code, r²SCAN single point with density of states (5 atoms, 147 k-points, 1,176-point k-mesh for the density of states): 17 s on 4 vCPUs (AMD EPYC).", "Our DFT code, r²SCAN+SOC single point with density of states (5 atoms, 147 k-points, 1,176-point k-mesh for the density of states): 20 s on 16 vCPUs (AMD EPYC).", "Together these used 15 vCPU-minutes."]}}